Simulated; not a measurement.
{"formula": "MgTcF6", "space_group": "P-31c", "property": "effective masses", "method": {"name": "r²SCAN without spin–orbit coupling or phonons, as the bare bands' conductivity masses, averaged over each edge's carriers at 300 K", "program": "The DFT code and BoltzTraP2 26.3.1"}, "notes": ["A carrier's mass is the harmonic mean over directions.", "The distance to the next band is the least at one k-point, among the states within 0.1 eV of the edge.", "The moments are held in their order, which a real crystal may have lost at 300 K. Another order, even of nearly the same energy, can halve or double a heavy mass.", "Values are capped at 50 mₑ. A heavier mass is only rough, and the interpolation's noise can make it far too light.", "The remaining notes are on the crystal's structure and ground state.", "r²SCAN can choose the wrong magnetic order, or give one to a crystal that really has none."], "caution": "Some of these results are doubtful; see the notes after them.", "structure": {"cell": {"a": 4.969, "c": 9.29}, "sites": [["Mg", "2c", "1/3", "2/3", 0.25], ["Tc", "2b", 0, 0, 0], ["F", "12i", 0.0294, 0.3307, 0.1222]], "relaxed_in": "r²SCAN", "starting_structure": "a calculated one from the Alexandria database"}, "values": {"electron_mass_mₑ": 31, "electron_masses_by_direction_mₑ": {"in the ab plane": 21, "along c": "over 50"}, "electron_density_of_states_mass_mₑ": 30, "effective_density_of_conduction_states_at_300_K_per_cm3": 4.1e+21, "conduction_bottom_at": "M", "distance_to_the_next_conduction_band_of_its_spin_eV": 0.0, "hole_mass_mₑ": 50, "hole_masses_by_direction_mₑ": {"in the ab plane": 38, "along c": "over 50"}, "hole_density_of_states_mass_mₑ": 35, "effective_density_of_valence_states_at_300_K_per_cm3": 5.1e+21, "valence_top_at": "L", "distance_to_the_next_valence_band_of_its_spin_eV": 0.0}, "ground_state": {"method": "r²SCAN", "program": "dft", "energy_above_hull_meV_per_atom": 10, "magnetic_order": "antiferromagnetic"}, "notes_on_the_results": {"notes": ["The conduction band comes within 0.02 eV of its bottom at L too.", "Electrons, whose edge lies at M: 20.7 mₑ in the ab plane and 2200 along c, with a harmonic mean of 30.9. Their band comes within 0.02 eV of that edge at L, where the gap counts as direct. Their density-of-states mass, with all bands and valleys, is 29.8 mₑ. At the edge's own wavevector, the next band of its spin lies 0.08 eV higher. Among the states within 0.1 eV of the edge, that vertical distance falls to zero.", "Holes, whose edge lies at L: 38.0 mₑ in the ab plane and 130 along c, with a harmonic mean of 49.6. Their density-of-states mass, with all bands and valleys, is 34.6 mₑ. At the edge's own wavevector, the next band of its spin lies 0.05 eV lower. Among the states within 0.1 eV of the edge, that vertical distance falls to zero.", "A check of the slopes at some points suggests that the interpolation makes the holes about 8% too heavy.", "The remaining notes are on the crystal's structure and ground state.", "The crystal lies 10 meV per atom above another structure of this formula, one built by analogy with a form of MgMnF₆, in space group R-3.", "Without a U, the gap in r²SCAN of a compound with moments on an open d shell can be several times too narrow."], "on_the_method": {"known_error": "We have no test on magnets or on bands as narrow as its electrons' and holes', whose masses depend strongly on the functional, and whose real carriers often hop as small polarons."}}, "run_times": {"this_property": ["r²SCAN single point with band energies, 4 runs (16 atoms, 256 k-points, spin-polarised): from 15 s (bands at 58 k-points) to 26 s (bands at 320 k-points) on 16 vCPUs (Intel Xeon), summing to 91 s.", "BoltzTraP2, band interpolation and Boltzmann transport (16 atoms, 12 bands, 145 irreducible k-points): 8 s on 4 vCPUs (AMD EPYC).", "Together these used 25 vCPU-minutes."]}}